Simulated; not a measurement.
{"formula": "Sc2MnAl", "space_group": "P4/mmm", "property": "optical response and colour of a metal", "method": {"name": "r²SCAN", "program": "dft", "known_error": "In our tests on 21 metals, its reflectance near 633 nm missed the measured one by 4 percentage points in the median, but by 19 to 28 in copper, TiN and AuAl₂, and in an earlier test by 38 in VN."}, "notes": ["The spectrum is that of independent particles, without local fields or spin–orbit coupling. The free electrons' damping isn't calculated, but taken as 0.1 eV. The transitions between bands are smeared by 0.1 eV, and their lifetimes, which would smooth peaks and dips, are left out.", "A reflectance is a flat surface's at normal incidence, and the colour is that of its mirror reflection in daylight. They and ε are means over polarisations. The film is free-standing and has that mean ε, and the sunlight is AM1.5G. The sphere is far smaller than the wavelength, and a value for a range is a mean over photon energy.", "These are the figures of the magnetic order that is given, and can change much with that order. The plasma energy and colour can be far off if the moments are false.", "The lowest plasmon is taken as the first energy at which ε₁ rises through zero with an ε₂ under 2, or under 5 if that zero is sharp. The strongest peak of energy loss can lie far higher. Over 8 eV ε₁ often grazes zero, so the plasmon can be many eV wide, and another zero could have counted. Its energy hasn't been tested against measurement.", "The remaining notes are on the crystal's structure and ground state.", "r²SCAN can give a metal moments that are too large, or that the real one lacks, and can choose the wrong order."], "caution": "The crystal's structure or ground state is in some doubt; see the notes after the results.", "values": {"unscreened_plasma_energy_of_free_electrons_eV": 3.89, "least_unscreened_plasma_energy_over_polarisations_eV": 3.26, "polarisation_of_plasmon_and_onset": "across c", "lowest_plasmon_eV": 13.96, "interband_onset_eV": null, "reflectance_percent": {"450 nm": 46, "550 nm": 48, "633 nm": 47, "650 nm": 47}, "permittivity_at_633_nm": {"ε1": 2.0, "ε2": 15}, "interband_ε2": {"0.5 eV": 43, "0.75 eV": 31, "1 eV": 31, "1.25 eV": 21, "1.5 eV": 16, "2 eV": 15, "3 eV": 12, "5 eV": 8.0}, "colour_CIELAB": {"L*": 74, "a*": -1, "b*": 1, "C*": 1}, "sunlight_absorbed_by_an_opaque_piece_percent": 46, "daylight_through_a_10_nm_film_percent": 30, "width_of_hyperbolic_range_eV": 0.0, "absorption_of_a_small_sphere_in_water_um2_per_um3": {"400 to 700 nm": 18, "700 to 1350 nm": 7.5}, "mean_interband_ε2_from_800_to_2500_nm": 28}, "structure": {"cell": {"a": 3.403, "c": 6.692}, "sites": [["Sc", "2g", 0, 0, 0.2442], ["Mn", "1c", 0.5, 0.5, 0], ["Al", "1d", 0.5, 0.5, 0.5]], "relaxed_in": "r²SCAN", "starting_structure": "a calculated one from the Alexandria database"}, "ground_state": {"method": "r²SCAN", "program": "dft", "energy_above_hull_meV_per_atom": 37, "magnetic_order": "ferromagnetic", "kind_of_order_is_decided_in_this_method": false}, "notes_on_the_results": {"notes": ["The free electrons' plasma energy is 3.89 eV (4.2 across c and 3.3 along c). The plasmon is given for light polarised across c, where the crystal conducts best. That polarisation's ε₁ first rises through zero at 1.79 eV, but with an ε₂ of 14 that is too damped to count as a plasmon. The lowest zero that is sharp, or has little loss, is the plasmon at 13.96 eV.", "For light polarised across c, the ε₂ of the transitions between bands is already over 1 at 0.3 eV, the lowest energy that is looked at, so no onset is given. A clear window, in which it stays under 1 just above the plasmon, is looked for only where the plasmon lies under 5 eV.", "The absorption of a small sphere of it in water has no strong, clear peak between 0.5 and 5 eV, but rises to 62 μm² per μm³ by 5 eV. The sphere's plasmon needs ε₁ near −3.5 and a small ε₂.", "From 3.01 eV to 3.74 eV, ε₁ is negative for one polarisation and positive for another, and that is the widest of several such stretches. But to count as hyperbolic it has to be larger in size than ε₂ in both, and no such range is 0.05 eV wide. Within that stretch it comes nearest at 3.56 eV, where ε is −2.1 + 9.6i across c and 2.2 + 11i along c.", "The remaining notes are on the crystal's structure and ground state.", "The magnetic order is undecided, since the lowest states are too close to rank with confidence."]}, "run_times": {"this_property": ["r²SCAN single point with independent-particle optics (4 atoms, 2,700 k-points, 1,350-point k-mesh for the optics, 62 bands, k·p interpolation between the k-points, spin-polarised): 1.9 min on 4 vCPUs (Intel Xeon)."]}}